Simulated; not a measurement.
{"formula": "CoGeTeO6", "space_group": "P-31c", "property": "band gap", "method": {"name": "HSE06, without phonons or spin–orbit coupling, but for the values that name the coupling", "program": "dft", "known_error": "In our tests on 44 magnetic insulators of 3d metals, HSE06 missed the measured gap, mostly an edge of absorption, by 0.7 eV on average, and was usually too wide."}, "notes": ["Excitations within a partly filled d shell can absorb light far below this gap.", "That is with the moments along c, and is only an estimate, since a magnet's band edges may be other states in the two methods.", "The remaining notes are on the crystal's structure and ground state.", "r²SCAN+U can choose the wrong magnetic order, or give one to a crystal that really has none."], "values": {"band_gap_eV": 3.54, "gap_type": "indirect", "valence_top_at": "M", "conduction_bottom_at": "Γ", "least_direct_gap_eV": 3.6, "least_direct_gap_at": "Γ", "band_gap_with_spin_orbit_eV": 3.54, "sizes_of_the_largest_moments_within_atomic_spheres_μB": {"Co": 2.69}}, "structure": {"cell": {"a": 4.988, "c": 9.003}, "sites": [["Co", "2b", 0, 0, 0], ["Ge", "2c", "1/3", "2/3", 0.25], ["Te", "2d", "2/3", "1/3", 0.25], ["O", "12i", 0.0049, 0.3599, 0.1346]], "relaxed_in": "r²SCAN+U (U = 2.3 eV on Co)", "starting_structure": "a calculated one from the Alexandria database"}, "ground_state": {"method": "r²SCAN+U", "program": "dft", "energy_above_hull_meV_per_atom": 16, "band_gap_eV": 2.71, "band_gap_with_spin_orbit_eV": 2.71, "magnetic_order": "antiferromagnetic"}, "notes_on_the_results": {"notes": ["Spin–orbit coupling doesn't change the gap in r²SCAN+U on this structure, and so is taken not to change HSE06's."]}, "run_times": {"this_property": ["HSE06 single point with band energies (18 atoms, 48 k-points, bands at 2 k-points, spin-polarised): 62 s on 16 vCPUs (AMD EPYC)."]}}